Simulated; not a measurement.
{"film": "amorphous In–Ga–Zn oxide (In:Ga:Zn = 10:1:1)", "defect": "one added H", "series": "Added H atoms in amorphous In–Ga–Zn oxide (In:Ga:Zn = 10:1:1), from site to site", "method": "Plane-wave PAW DFT in our DFT code, at the one k-point (¼, ¼, ¼) and at the film's own fixed lattice. r²SCAN found the structures, with the middle of a smooth cutoff at 330 eV in the searches and then at 540 eV. HSE06, DD-PBE0 and HISS are single points at those structures, at 510 eV. DD-PBE0 has 1/ε∞ = 0.25 of exact exchange, by the film's calculated ε∞, and HISS is a double range-separated hybrid. An even number of electrons was relaxed without spin, and then tested for a lower magnetic state in r²SCAN, but in the hybrids only at saddles with a narrow gap. \"HSE06, relaxed\" is no single point, but has each structure converged again in HSE06. At each charge DFT relaxed starting structures about the site, and for a full shell that stayed there a learned potential proposed more. The lowest form at the site was taken, which needn't be the lowest in the cell. Where hops were searched, it then settled, step by step, into any lower minimum that it reaches with its electrons kept, either over less than 0.2 eV or, if that minimum is no hop away, by a way no higher than its lowest hop. Values are for the settled form unless they say otherwise. H was searched throughout one sphere, of radius 3.5 Å about an O, so its forms lie at different places. At +1 it's a hydroxyl. At −1 it was searched as H⁻ on metal, and separately as a hydroxyl beside two electrons that metals trap within 4.2 Å of the H, and a level takes the lower of those in each method unless it says otherwise. That second search mostly began by drawing two metals together as the O between them made way. It had no learned potential, hops or settling, so how fast its form arises is unknown, and charge 0 wasn't started from it. A formation energy has the Fermi level at the conduction edge, counts O from ½O₂ and H from ½H₂ at rest, and has Kumagai and Oba's correction for a charge's images. A level (q/q′) is the Fermi level at which those charges tie. Levels are counted from the same method's conduction edge in the perfect cell, with its atoms at rest, so a negative one is in the gap and a positive one in the band. That edge is at Γ, from a 2×2×2 mesh. Electrons that spread over more than a quarter of the atoms are the band's, and give no value. Atoms' shares and charges, lengths and harmonic wavenumbers are r²SCAN's. A free energy adds the ideal gas and three modes for each atom that comes or goes, and no other change in the film's vibrations or edges. To see whether the glass itself had relaxed, each full shell's form was undone, with any missing O put back in the best of up to 25 holes. A form one hop away wasn't, and may include such a gain. It's the end of one of the lowest few hops, and others may end lower. In, Ga and Zn count as bonded to O within 2.65, 2.35 and 2.5 Å, and to H within 2.45, 2.2 and 2.25. A bond to O is broken or made if it passes that by 0.15 Å on both sides. Coordinates are in Å from the O, the vacant site, the H or the middle of two H.", "film's_making": "The film is modelled by 7 cubic, periodic and stoichiometric cells of 177 atoms, with no surface and no hydrogen of their own. A learned potential cooled each from a melt, at 30 K/ps from 1,900 to 700 K, at no pressure. Most compositions were cooled more slowly, but those like this one then tend to crystallise. 1 more of this film's cells was dropped for beginning to crystallise. r²SCAN relaxed the cells to zero pressure, though a cube keeps a shear stress of about 1 GPa, and aged them: it put a vacancy (neutral, and +2) or a proton at each O, or a hydride beside each metal atom, relaxed, undid that and relaxed again, and kept any form that was over 0.04 eV lower with no O–O or metal–metal bond. A wider search can still find lower ones. A sputtered or ALD film isn't made so, and its structure may differ.", "known_errors": "At 34 sites r²SCAN's search was repeated with twice the effort and another seed. Of their 60 forms, 49 kept their energy within 0.05 eV. Seven came out lower, by up to 0.4 eV (about 30% of r²SCAN's gap), and four higher, by up to 0.75. Forms in five compositions were relaxed again in cells eight times as large, in r²SCAN at the lower cutoff and with no new search. Some bare vacancies then gave their electrons to the band, and fell by 0.4 to 1.5 eV (30% of r²SCAN's gap or more), so the small cell can hold forms that a film wouldn't. They were all three neutral ones whose filled level lay within 0.3 eV of the conduction edge, three of 13 from there to 0.7, and seven of nine at +1 within 0.6, but none of 13 deeper forms. With electrons kept at the defect, 39 levels moved by 0.05 eV (root mean square; 4% of that gap), and 81 formation energies by 0.06, but 20 others, in which more than five atoms move over 0.5 Å, by 0.18 (15%). At the same structures, 16 r²SCAN levels differed in VASP by 0.04 eV, and 40 formation energies by 0.07 (root mean squares; 3 and 5% of the gap). From each method's conduction edge, 29 levels lay on average 0.57 eV higher in r²SCAN than in the RPA with G₀W₀'s edge, and 0.40 higher in HSE06 (19 and 14% of G₀W₀'s gap). DD-PBE0's and HISS's differed from the RPA's by 2 and 5% of it (root mean squares), though their gaps are 17% wider. Those tests were made before the hydroxyl was searched at −1. With about twice the starts its energy stayed within 0.05 eV at 17 of 24 sites, fell at six, by up to 0.3 eV (about 25% of r²SCAN's gap), and rose at one, by 0.4. A site then also starts from the whole cell's other minima, which lowered about one in eight, by a median of 0.3 eV and up to 1.2. Others may be missed by as much. In cells eight times as large, 20 forms with two electrons trapped beside one H were relaxed again too. Five of the nine whose filled level lay over r²SCAN's conduction edge or within 0.3 eV of it gave them to the band, but none of 11 deeper ones. With their electrons kept, their levels moved by 0.05 eV (root mean square; 3% of r²SCAN's gap). With the hydroxyl, 13 r²SCAN levels differed in VASP by 0.02 eV (2% of the gap), and 11 lay on average 0.57 eV over the RPA's, HSE06's 0.36 over, DD-PBE0's 0.04 under and HISS's 0.06 over (19, 12, 1 and 2% of G₀W₀'s gap). The correction for images puts its whole charge at the H, which by a model of two point charges lowers its level by about 0.02 eV.", "lab_check": "We found no measured thermodynamic level or formation energy of this defect in an amorphous film, so those and their trends with composition are unchecked. r²SCAN and HSE06 make H a shallow donor in crystalline ZnO, In₂O₃ and β-Ga₂O₃, as H or muonium is observed to be, while DD-PBE0 and HISS put its (+1/−1) level 0.3 eV under β-Ga₂O₃'s conduction edge. In dense amorphous InGaZnO₄ each method makes the lowest H⁺ stabler than the lowest H⁻ up to the conduction edge, in all eight cells, and in HSE06 no neutral atom was stable at any of 58 sites, as measured carriers and muons imply. A hydroxyl beside two trapped electrons, which was searched after that check, is stabler than the cell's lowest H⁺ at the edge in one of them in DD-PBE0 and HISS, and in none in r²SCAN or HSE06. With no bar set, H⁻'s filled level there (at the 50 or so sites where it stood out from the valence band) was on average 27% shallower in HSE06 than a measured state that grows with H but may be OH's, and 3 to 6% deeper in HISS and DD-PBE0. Five of hydrogen's harmonic wavenumbers in crystalline ZnO and In₂O₃ were 5.3% from measured ones in r²SCAN (root mean square, with the stretches' anharmonicity taken out), which just misses our bar of 5%. HSE06's gap of amorphous InGaZnO₄ is 21% under measured ones, and DD-PBE0's and HISS's are 8 to 9% over.", "cell": {"atoms": "In60 Ga6 Zn6 O105", "side_Å": 13.31, "film's_density_g/cm³": 6.57}, "site": "cell 2, site 94, an O that was chosen at random, apart from its cell's others", "cell's_gap_eV": {"r²SCAN": 1.1, "HSE06": 2.11, "DD-PBE0": 2.8, "HISS": 3.0, "HSE06, relaxed": 2.17}, "calculated_static_permittivity_in_the_correction": 14.6, "charges": [{"charge": "+1", "starting_structures": "54, of which 14 went to another place or bonding", "hydrogen_is": "a hydroxyl", "hydrogen": [{"nearest_O_Å": 0.974, "next_O_Å": 2.4, "between_those_O_Å": 3.3, "nearest_O's_metals": "In at 2.24 Å (5 O), In at 2.29 Å (6 O), In at 2.34 Å (6 O)", "Bader_charge_e": 0.58}], "from_the_chosen_site_Å": 1.16, "film's_change": {"furthest_move": "Zn by 0.38 Å", "bonds_broken": "1 Zn–O"}, "atoms_within_3.5_Å_xyz": "H 0.00 0.00 0.00; O 0.97 -0.12 0.02; O -2.06 0.45 -1.15; In 1.74 1.84 -0.71; In 1.27 -1.95 -1.32; In 1.53 -1.28 1.98; O -0.99 -2.38 -1.27; O -0.28 2.42 -1.55; Ga -1.94 2.21 -0.64; O 0.64 -0.64 -2.90; O -0.53 -1.89 2.38; O -1.58 2.56 1.11; In -0.94 0.74 -2.98; O 1.28 2.78 1.08; O 1.23 -3.04 0.57; In -2.95 -1.43 -1.00", "H's_wavenumbers_cm⁻¹": [3624, 933, 726], "formation_energy_eV": {"r²SCAN": -1.18, "HSE06": -1.02, "DD-PBE0": -0.72, "HISS": -0.65, "HSE06, relaxed": -0.99}, "of_which_the_images'_correction_in_r²SCAN_eV": 0.1, "to_add_for_a_free_energy_eV": {"for its H, against 0.05 bar of H₂": {"100 °C": 0.44, "250 °C": 0.57}}}, {"charge": "0", "searched_without": "any start from the hydroxyl beside trapped electrons, which with one electron may be a form too, and the lowest", "starting_structures": "2, of which 1 trapped their charge elsewhere in the film and 1 gave electrons to the conduction band", "no_form": "r²SCAN found none here, and the hybrids weren't tried."}, {"charge": "−1", "searched_as": "H⁻ on metal", "starting_structures": "45, of which 8 went to another place or bonding and 17 gave electrons to the conduction band", "hydrogen_is": "H on metal", "hydrogen": [{"nearest_O_Å": 2.533, "its_metals": "In at 1.86 Å (5 O), In at 2.24 Å (5 O)", "Bader_charge_e": -0.48}], "from_the_chosen_site_Å": 0.52, "film's_change": {"furthest_move": "O by 2.03 Å", "move_over_0.5_Å": "4 O", "bonds_broken": "2 In–O and 1 Zn–O", "bonds_made": "5 In–O"}, "atoms_within_3.5_Å_xyz": "H 0.00 0.00 0.00; In 0.39 -1.06 1.48; In 0.48 1.76 -1.30; In 0.13 -1.71 -1.76; O -0.26 0.19 -2.51; O 2.46 -0.87 1.05; O 0.01 -2.85 0.03; O 0.27 2.81 0.55; O -1.69 -1.70 1.92; O 0.42 0.34 3.11; O 2.62 1.48 -1.18; In 0.67 2.25 2.48; O 2.25 -1.77 -1.92", "H's_wavenumbers_cm⁻¹": [1397, 631, 586], "highest_filled_Kohn–Sham_level_with_over_8%_on_H,_where_near_or_over_the_valence_edge_eV": {"r²SCAN": -0.97, "HSE06": -1.8, "DD-PBE0": -2.49, "HISS": -2.64, "HSE06, relaxed": -1.83}, "formation_energy_eV": {"r²SCAN": 1.48, "HSE06": 1.41, "DD-PBE0": 1.1, "HISS": 1.03, "HSE06, relaxed": 1.37}, "of_which_the_images'_correction_in_r²SCAN_eV": 0.07, "to_add_for_a_free_energy_eV": {"for its H, against 0.05 bar of H₂": {"100 °C": 0.27}}}, {"charge": "−1", "searched_as": "a hydroxyl beside two trapped electrons", "starting_structures": "91, of which 68 gave electrons to the conduction band, 6 went to another place or bonding and 4 trapped their charge elsewhere in the film", "hydrogen_is": "a hydroxyl", "hydrogen": [{"nearest_O_Å": 0.989, "next_O_Å": 1.92, "between_those_O_Å": 2.9, "nearest_O's_metals": "Ga at 1.95 Å (4 O), In at 2.40 Å (6 O), In at 2.58 Å (6 O)", "Bader_charge_e": 0.61}], "trapped_electrons": {"of_the_highest_filled_level": "In with 4 O has 17% (and gains 0.59 e), In with 4 O has 15% (and gains 0.51 e)", "closest_of_those_metals": "In–In at 2.83 Å, against 3.57 in the perfect film"}, "from_the_chosen_site_Å": 2.07, "film's_change": {"furthest_move": "O by 2.30 Å", "move_over_0.5_Å": "2 O", "bonds_broken": "2 In–O", "bonds_made": "1 In–O"}, "atoms_within_3.5_Å_xyz": "H 0.00 0.00 0.00; O -0.96 0.21 0.09; O 1.82 -0.38 -0.46; Ga -1.25 1.68 -1.16; O 0.29 -2.02 1.84; In -1.64 -1.16 1.94; O 0.41 2.06 -1.99; In -2.11 -1.50 -1.46; O -1.83 0.38 -2.35; O -0.19 -2.48 -1.78; In 2.37 -1.37 1.40; In 2.42 1.47 -1.21; O -1.48 0.67 2.77; O 1.96 2.55 0.52; O -2.06 -2.56 0.43; In 2.07 -2.02 -1.80", "H's_wavenumbers_cm⁻¹": [3298, 1131, 750], "trapped_electrons'_Kohn–Sham_level_eV": {"r²SCAN": -0.5, "HSE06": -1.1, "DD-PBE0": -1.76, "HISS": -1.69, "HSE06, relaxed": -1.1}, "formation_energy_eV": {"r²SCAN": 1.16, "HSE06": 1.03, "DD-PBE0": 0.73, "HISS": 0.89, "HSE06, relaxed": 1.01}, "of_which_the_images'_correction_in_r²SCAN_eV": 0.07, "to_add_for_a_free_energy_eV": {"for its H, against 0.05 bar of H₂": {"100 °C": 0.44}}, "relaxed_at_+1,_in_r²SCAN_at_the_lower_cutoff": {"over_the_form_given_at_+1_eV": 0.57, "film's_furthest_atom_from_its_first_place_Å": 0.52}}], "level_(+1/−1)_from_the_conduction_edge_eV": {"r²SCAN": 1.17, "HSE06": 1.03, "DD-PBE0": 0.73, "HISS": 0.77, "HSE06, relaxed": 1.0}, "that_level_with_each_form_at_−1_eV": {"searched as H⁻ on metal": {"r²SCAN": 1.33, "HSE06": 1.22, "DD-PBE0": 0.91, "HISS": 0.84, "HSE06, relaxed": 1.18}, "searched as a hydroxyl beside two trapped electrons": {"r²SCAN": 1.17, "HSE06": 1.03, "DD-PBE0": 0.73, "HISS": 0.77, "HSE06, relaxed": 1.0}}, "stable_charge_at_the_conduction_edge,_before_any_hop": {"r²SCAN": "+1", "HSE06": "+1", "DD-PBE0": "+1", "HISS": "+1", "HSE06, relaxed": "+1"}, "those_methods_agree_on_it": true, "notes": ["In the first form at −1, the film doesn't go back once the defect is undone, but in r²SCAN stays 0.75 eV over where it began.", "In the second form at −1, the film doesn't go back once the defect is undone, but in r²SCAN stays 1.59 eV over where it began."], "note_on_the_runs": "A run of rough relaxations has up to four, with the time of all and the steps of the longest.", "run_times": ["rough r²SCAN relaxations of a search, in our DFT code, 32 runs (177 to 178 atoms): 32 to 859 s each on 8 vCPUs (AMD EPYC).", "relaxations with a learned potential, and not DFT, 2 runs (178 atoms): 7 to 8 s each on one shared H100.", "r²SCAN relaxation and single point, in our DFT code, 6 runs (177 to 178 atoms): 247 to 389 s each on 8 vCPUs (AMD EPYC, Intel Xeon).", "single points in HSE06, DD-PBE0, HISS, with the search for lower states, in our DFT code, 3 runs (177 to 178 atoms): 39 to 52 s each on one H200.", "HSE06 relaxation and single point, in our DFT code, 3 runs (177 to 178 atoms): 22 to 27 s each on one H200.", "r²SCAN force constants by finite differences, in our DFT code, 3 runs (178 atoms): 255 to 612 s each on 8 vCPUs (AMD EPYC).", "the molecule H₂ in each method, in our DFT code (2 atoms): 65 s on one H200.", "rough r²SCAN relaxations of a search, in our DFT code, 25 runs (177 to 178 atoms): 179 to 3,940 s each on 4 vCPUs (AMD EPYC, Intel Xeon).", "single points in HSE06, DD-PBE0, HISS, with the search for lower states, in our DFT code (178 atoms): 44 s on one H100.", "HSE06 relaxation and single point, in our DFT code (178 atoms): 37 s on one H100.", "single points in r²SCAN, HSE06, DD-PBE0, HISS, with the search for lower states, in our DFT code (177 atoms): 156 s on one H200.", "single points in HSE06, with the search for lower states, in our DFT code (177 atoms): 43 s on one H200."]}